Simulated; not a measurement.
{"formula": "LaMn4Se8", "space_group": "R-3m", "property": "magnetic ground state among collinear orders", "method": {"name": "r²SCAN+rVV10", "program": "dft", "known_error": "On metals of V to Ni other than oxides and halides in our tests, it told rightly whether a magnet has a net moment or is an antiferromagnet in 82 of 96, made strong magnets' net moments 14% too large on average, and gave moments to 13 of 22 that have no magnetic order. Its competing phases and elements may have used any of our builds. Put on one zero, their energies agreed within 0.13 meV per atom in nine of ten, but about one magnetic run in fifty ended in another state."}, "notes": ["The moments are spins alone, and a site's is that within a sphere whose radius is about 0.4 of its atom's shortest bond.", "A label such as Mn1 counts that element's sites, in the structure's order.", "The polarisation is averaged over about 0.1 eV.", "Without a U, r²SCAN+rVV10 can turn an insulating sulfide or selenide with moments into a metal, as r²SCAN did GaV₄S₈ in our tests, though most such metals had no gap in HSE06 either.", "r²SCAN+rVV10 can give a metal moments that are too large, or that the real one lacks, and can choose the wrong order."], "caution": "Some of these results are doubtful; see the notes after them.", "structure": {"cell": {"a": 7.375, "c": 21.023}, "sites": [["La", "3a", 0, 0, 0], ["Mn", "3b", 0, 0, 0.5], ["Mn", "9d", 0.5, 0, 0.5], ["Se", "6c", 0, 0, 0.2319], ["Se", "18h", 0.1662, 0.8338, 0.0984]], "relaxed_in": "r²SCAN+rVV10", "starting_structure": "a calculated one from the Alexandria database"}, "values": {"magnetic_order": "ferromagnetic", "kind_of_order_is_decided_in_this_method": false, "net_moment_μB_per_formula_unit": 15.0, "magnetisation_T": 0.53, "site_moments_μB": {"La": 0.09, "Mn1": 4.18, "Mn2": 3.65, "Se1": -0.19, "Se2": -0.09}, "spin_polarisation_at_fermi_level_percent": 100, "whole_band_gap_of_the_insulating_spin_eV": 1.14, "list_of_orders": [{"order": "parallel spins", "energy_meV_per_magnetic_atom": 0}, {"order": "spins opposed in all of the Mn1–Mn2 pairs at 3.69 Å and all at 7.32 Å", "energy_meV_per_magnetic_atom": 3.0}, {"order": "spins opposed in none of the Mn1–Mn2 pairs at 3.69 Å and half at 7.32 Å", "energy_meV_per_magnetic_atom": 7.4}, {"order": "spins opposed in none of the Mn1–Mn2 pairs at 3.69 Å and all at 7.32 Å", "energy_meV_per_magnetic_atom": 14.5}]}, "ground_state": {"method": "r²SCAN+rVV10", "program": "dft", "energy_above_hull_meV_per_atom": 110}, "notes_on_the_results": {"notes": ["By their coarse meshes of k-points, the list's energies can be several meV off.", "The magnetic order is undecided, since the lowest states are too close to rank with confidence. One of them has a net moment of 5.3 μB per formula unit, and the values are for another.", "This is the lowest state found from ten collinear starts. The list's distances and energies, per Mn, are from rougher runs with fewer k-points, on the structure relaxed from parallel spins. With the two compared states relaxed and with the full k-points, the best other state lies 2.9 meV per Mn higher. The list leaves out further states, from +15.0 up.", "The Mn ions lie on a symmetry axis and, by a rough count from the net moment, may have their d level partly filled, and no run started from a Jahn–Teller distortion that alternates from ion to ion. So r²SCAN+rVV10 could have missed a gap that needs such a distortion, or an order of the orbitals or charges.", "It is a half-metal, with its gap in the minority spin."]}}